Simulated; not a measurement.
{"formula": "BaMnAgP", "space_group": "P4/nmm", "property": "band gap", "method": {"name": "HSE06, without phonons or spin–orbit coupling", "program": "dft", "known_error": "In our tests HSE06 closed several narrow gaps, of up to 0.3 eV, and an optical one of 0.75 eV. A zero can also be false where the real crystal has a lower symmetry."}, "notes": ["The run keeps the crystal's symmetry, so it could miss a gap that needs orbitals or charges to order.", "The remaining notes are on the crystal's structure and ground state.", "r²SCAN can give a metal moments that are too large, or that the real one lacks, and can choose the wrong order."], "values": {"band_gap_eV": 0.0}, "structure": {"origin_choice": 2, "cell": {"a": 4.009, "c": 11.89}, "sites": [["Ba", "2c", 0.25, 0.25, 0.2607], ["Mn", "2a", 0.75, 0.25, 0], ["Ag", "2b", 0.75, 0.25, 0.5], ["P", "2c", 0.25, 0.25, 0.8828]], "relaxed_in": "r²SCAN", "starting_structure": "a calculated one from the Alexandria database"}, "ground_state": {"method": "r²SCAN", "program": "dft", "energy_above_hull_meV_per_atom": 70, "band_gap_eV": 0.0, "magnetic_order": "antiferromagnetic"}, "run_times": {"this_property": ["HSE06 single point with band energies (8 atoms, 147 k-points, bands at 12 k-points, spin-polarised): 2.1 min on 16 vCPUs (AMD EPYC).", "HSE06 single point (8 atoms, 147 k-points, spin-polarised): 61 s on 16 vCPUs (AMD EPYC).", "Together these used 50 vCPU-minutes."]}}